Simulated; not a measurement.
{"formula": "Pb4Sn2Sb2O13", "space_group": "Imm2", "property": "relaxed structure and formation energy", "method": {"name": "r²SCAN", "program": "dft", "known_error": "On oxides and halides in our tests, it missed measured formation enthalpies by 0.07 eV per atom and volumes by 1% on average. Its competing phases and elements may have used any of our builds. Put on one zero, their energies agreed within 0.13 meV per atom in nine of ten, but about one magnetic run in fifty ended in another state."}, "notes": ["A learned potential took the relaxation's first steps, and DFT finished it. No distortion of lower symmetry was looked for, except any that an order of spins or orbitals brings, so the crystal may be unstable against one.", "The values with spin–orbit coupling rest on a further run, with no atom moved. All the others leave it out. In our tests on four compounds of Pb, formation energies lay 0.12 eV per atom below measured enthalpies on average without the coupling, and 0.03 below with it.", "The hull is built from a list of measured and predicted phases of these elements, in the same method. Most of those were relaxed by a learned potential and then loosely by DFT, which in a few left the potential's cell as it was.", "Without spin–orbit coupling, which lowers free atoms of Tl, Pb, Bi and Po, the cohesive energy is too high.", "A label such as Pb1 counts that element's sites, in the structure's order.", "Our list of phases has no other structure of this formula, so none was compared.", "The relaxed crystal is itself among the listed phases, one from the Materials Project.", "The gap in r²SCAN is typically 20 to 30% too narrow, by our tests.", "With spin–orbit coupling a gap in r²SCAN is usually too narrow, so it needn't be nearer the real one than the gap without."], "values": {"formation_energy_eV_per_atom": -1.613, "energy_above_hull_meV_per_atom": 0, "cohesive_energy_eV_per_atom": 4.46, "band_gap_eV": 1.74, "gap_is_direct": false, "least_direct_gap_eV": 2.23, "density_g_per_cm3": 8.46, "volume_Å3_per_atom": 14.19, "magnetic_order": "none", "formation_energy_with_spin_orbit_eV_per_atom": -1.547, "band_gap_with_spin_orbit_eV": 1.62, "least_direct_gap_with_spin_orbit_eV": 2.11, "dimensions_of_bonding": 3, "is_polar": true, "nearest_neighbours_Å": {"Sb–O": 1.97, "Sn–O": 2.04, "Pb–O": 2.3}, "neighbours": {"Pb1 and Pb2": "7 O (1 at 2.30 to 2.33 and 6 at 2.61 to 2.70 Å)", "Sn": "6 O at 2.04 to 2.09 Å [SnO₆ octahedron, angles 85 to 95°]", "Sb": "6 O at 1.97 to 2.02 Å [SbO₆ octahedron, angles 86 to 94°]", "O1": "4 Pb (2 at 2.30 and 2 at 2.33 Å)", "O2 and O4": "2 Sn at 2.04 to 2.05 Å (132 to 133° apart) and 2 Pb at 2.61 to 2.63 Å", "O3 and O5": "2 Sb at 2.00 to 2.02 Å (139° apart) and 2 Pb at 2.69 to 2.70 Å", "O6 and O7": "1 Sb at 1.97 to 1.99 Å, 1 Sn at 2.07 to 2.09 Å (Sb–O–Sn 135 to 136°) and 2 Pb at 2.64 to 2.68 Å"}, "shortest_distances_of_other_pairs_Å": {"Pb–Pb": 3.69, "Sn–Sn": 3.73, "Pb–Sb": 3.74, "Sn–Sb": 3.74, "Pb–Sn": 3.75, "Sb–Sb": 3.75}, "lowest_mixture_of_other_formulas": [{"formula": "Pb14Sb10O39", "space_group": "Amm2", "share_of_atoms": 0.6, "formation_energy_eV_per_atom": -1.483, "structure_is_by_analogy": true}, {"formula": "SnO2", "space_group": "P4_2/mnm", "share_of_atoms": 0.2, "formation_energy_eV_per_atom": -1.869, "structure_is_from": "the Materials Project"}, {"formula": "Pb2SnO4", "space_group": "P4_2/mbc", "share_of_atoms": 0.2, "formation_energy_eV_per_atom": -1.538, "structure_is_from": "the Materials Project"}], "energy_above_that_mixture_meV_per_atom": -42}, "structure": {"cell": {"a": 7.475, "b": 7.519, "c": 10.606}, "sites": [["Pb", "4c", 0.2532, 0, 0], ["Pb", "4d", 0, 0.2508, 0.2519], ["Sn", "4c", 0.2504, 0, 0.5016], ["Sb", "4d", 0, 0.2508, 0.7523], ["O", "2a", 0, 0, 0.1226], ["O", "2a", 0, 0, 0.4225], ["O", "2a", 0, 0, 0.8195], ["O", "2b", 0, 0.5, 0.0783], ["O", "2b", 0, 0.5, 0.6865], ["O", "8e", 0.1909, 0.298, 0.8759], ["O", "8e", 0.1934, 0.2043, 0.6284]], "relaxed_in": "r²SCAN", "before_relaxation": {"source": "a calculated one from the Materials Project", "space_group": "Imm2", "cell": {"a": 7.569, "b": 7.6, "c": 10.737}, "sites": [["Pb", "4c", 0.2518, 0, 0], ["Pb", "4d", 0, 0.2509, 0.2513], ["Sn", "4c", 0.2505, 0, 0.5001], ["Sb", "4d", 0, 0.2504, 0.7504], ["O", "2a", 0, 0, 0.1235], ["O", "2a", 0, 0, 0.4199], ["O", "2a", 0, 0, 0.8199], ["O", "2b", 0, 0.5, 0.0785], ["O", "2b", 0, 0.5, 0.6826], ["O", "8e", 0.1932, 0.2972, 0.8737], ["O", "8e", 0.1953, 0.2049, 0.6271]]}}, "notes_on_the_results": {"notes": ["Through its 7 O, Pb1 shares edges with 3 Pb, 2 Sn and 4 Sb, and corners with 3 Pb. Through its 7 O, Pb2 shares edges with 3 Pb, 4 Sn and 2 Sb, and corners with 3 Pb. Through its 6 O, Sn shares edges with 6 Pb, and corners with 2 Sn (Sn–O–Sn 132 to 133°) and 4 Sb. Through its 6 O, Sb shares edges with 6 Pb, and corners with 4 Sn and 2 Sb (Sb–O–Sb 139°).", "The formation energy is relative to fcc Pb, grey Sn, rhombohedral Sb and O₂ molecules.", "No moments survive from a start with parallel spins.", "The band gap is indirect, from a point near k = (0.67, 0, 0) to Γ. The least direct gap lies at Γ. Here k is in the reciprocal axes of the conventional cell."]}, "run_times": {"relaxation_and_ground_state": ["The learned potential PET-MAD, first guess at the structure, which DFT may not use (21 atoms): 12 s on 4 vCPUs (AMD EPYC).", "r²SCAN single point, 2 runs (21 atoms, 3×3×3 k-mesh): 26 s and 30 s (spin-polarised) on 4 vCPUs (Intel Xeon).", "r²SCAN relaxation (21 atoms, 3×3×3 k-mesh, 6 steps): 34 s on 4 vCPUs (Intel Xeon).", "r²SCAN relaxation (21 atoms, 5×5×5 k-mesh, 2 steps): 14 s on 16 vCPUs (Intel Xeon).", "r²SCAN single point with band energies (21 atoms, 3×3×3 k-mesh, bands at 55 k-points): 9 s on 16 vCPUs (AMD EPYC).", "r²SCAN single point with band energies, 2 runs (21 atoms, 3×3×3 k-mesh): 21 s (bands at 10 k-points) and 28 s (bands at 17 k-points) on 4 vCPUs (Intel Xeon).", "r²SCAN+SOC single point with band energies, 2 runs (21 atoms, 3×3×3 k-mesh): 18 s (with a search for the band edges over many further k-points) and 26 s (bands at 10 k-points) on 16 vCPUs (Intel Xeon).", "Together these used 28 vCPU-minutes."]}}